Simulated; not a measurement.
{"formula": "KNa4Ag3F12", "space_group": "Im-3", "property": "band gap", "method": {"name": "HSE06, without phonons or spin–orbit coupling", "program": "dft", "known_error": "In our tests HSE06 and r²SCAN disagreed on which magnets are half-metals, as on Co₂MnSi and Co₂FeSi, and we have no test of one spin's gap against measurement."}, "notes": ["HSE06 exaggerates a metal's splitting of the spins, and can make a half-metal of one that really has no such gap, or no moments.", "The calculation keeps the crystal's symmetry, so it could miss a gap that needs orbitals or charges to order, or atoms to pair.", "The remaining notes are on the crystal's structure and ground state.", "Without a U, r²SCAN can turn an insulating oxide or halide with moments into a metal.", "r²SCAN can give a metal moments that are too large, or that the real one lacks, and can choose the wrong order."], "caution": "The crystal's structure or ground state is in some doubt; see the notes after the results.", "values": {"band_gap_eV": 0.0, "gap_of_one_spin_eV": 4.06, "sizes_of_the_largest_moments_within_atomic_spheres_μB": {"Ag": 0.41}}, "structure": {"cell": {"a": 8.236}, "sites": [["K", "2a", 0, 0, 0], ["Na", "8c", 0.25, 0.25, 0.25], ["Ag", "6b", 0, 0.5, 0.5], ["F", "24g", 0, 0.1683, 0.3201]], "relaxed_in": "r²SCAN", "starting_structure": "a calculated one from the Alexandria database"}, "ground_state": {"method": "r²SCAN", "program": "dft", "energy_above_hull_meV_per_atom": 2, "band_gap_eV": 0.0, "magnetic_order": "ferromagnetic", "kind_of_order_is_decided_in_this_method": false}, "notes_on_the_results": {"notes": ["The bands touch, cross or nearly do, so any gap is under 0.05 eV.", "The band edges aren't followed once the gap has closed, so how far the bands overlap or have crossed is unknown.", "It is a half-metal in HSE06: the minority spin has a gap of 4.06 eV, with the Fermi level about 1.9 eV above the gap's lower edge.", "In r²SCAN it is a half-metal too.", "The remaining notes are on the crystal's structure and ground state.", "The magnetic order is undecided, since the lowest states are too close to rank with confidence.", "The ground state's Fermi level lies less than 0.1 eV above a gap of about 1.4 eV, with 2 electrons between them for every 20 atoms, and less than 0.1 eV below a gap of about 0.9 eV, with 1 hole between them for every 20 atoms."]}, "run_times": {"this_property": ["HSE06 single point with band energies (20 atoms, 4×4×4 k-mesh, bands at 2 k-points, spin-polarised): 82 s on 16 vCPUs (Intel Xeon).", "HSE06 single point with band energies (20 atoms, 4×4×4 k-mesh, bands at 2 k-points, spin-polarised): 75 s on 32 vCPUs (Intel Xeon).", "PBEsol+U single point, 2 runs (20 atoms, 2×2×2 k-mesh, spin-polarised): 8 to 9 s each on 4 vCPUs (Intel Xeon).", "PBEsol+U search for the lowest filling of the orbitals (20 atoms, 2×2×2 k-mesh, spin-polarised, light settings): 50 s on 4 vCPUs (Intel Xeon).", "Together these used 66 vCPU-minutes."]}}